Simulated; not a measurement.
{"formula": "C6H18O8P2Zn", "space_group": "C2/c", "property": "Seebeck coefficient against doping and temperature", "of": {"carriers": "holes"}, "method": {"name": "Boltzmann equation at a constant relaxation time, on HSE06's bands with spin–orbit coupling, as our own script fitted them to its levels and r²SCAN's", "program": "The DFT code and BoltzTraP2 26.3.1", "known_error": "In our only tests with gaps over 1 eV in r²SCAN, on three oxides and TiCoSb, whose gaps reach 2.2 eV, it fell short of all 14 measured coefficients, typically by a third."}, "notes": ["BoltzTraP2 interpolated the bands from 581 k-points that symmetry leaves distinct, and misses further points near the edges by about 7 meV.", "Each mass is that of one parabolic band with as many holes and the same conductivity or Seebeck coefficient.", "While one sign of carrier conducts, the coefficient depends on how the relaxation time changes with energy, and not on its length. The second set of values has scattering in proportion to the density of states, which in doped crystals missed measurements by more, nearly always falling short, and sometimes had the wrong sign.", "Doping only moves the Fermi level in the static crystal's bands, which is crude at 10²¹ per cm³. Phonon drag and polarons are left out, and whether the crystal can be so doped or so heated isn't calculated.", "The remaining notes are on the crystal's structure and ground state.", "The gap in r²SCAN+rVV10 is typically 20 to 30% too narrow, by our tests."], "caution": "Some of these results are doubtful; see the notes after them.", "values": {"net_doping_per_cm3": [1e+18, 1e+19, 1e+20, 1e+21], "seebeck_coefficient_microvolt_per_K": {"300 K": [726, 528, 328, 117], "600 K": [772, 574, 375, 177], "900 K": [793, 595, 396, 194]}, "seebeck_coefficient_with_scattering_by_density_of_states_microvolt_per_K": {"300 K": [748, 550, 352, 153], "600 K": [821, 622, 424, 227], "900 K": [829, 630, 431, 225]}, "seebeck_coefficient_by_axis_microvolt_per_K": {"best conducting": {"300 K": [726, 528, 328, 117], "600 K": [772, 574, 375, 177], "900 K": [793, 594, 396, 194]}, "second": {"300 K": [727, 529, 331, 138], "600 K": [770, 572, 373, 170], "900 K": [797, 599, 400, 200]}, "third": {"300 K": [688, 489, 291, 96], "600 K": [758, 560, 362, 173], "900 K": [818, 620, 422, 234]}}, "conductivity_over_relaxation_time_1e18_per_ohm_m_s": {"300 K": [0.018, 0.18, 1.8, 16], "600 K": [0.015, 0.15, 1.5, 14], "900 K": [0.014, 0.14, 1.4, 13]}, "conductivity_over_relaxation_time_by_axis_1e18_per_ohm_m_s": {"best conducting": {"300 K": [0.052, 0.52, 5.2, 46], "600 K": [0.044, 0.44, 4.3, 41], "900 K": [0.04, 0.4, 4.0, 39]}, "second": {"300 K": [0.00089, 0.0089, 0.088, 0.78], "600 K": [0.00076, 0.0075, 0.075, 0.71], "900 K": [0.0007, 0.007, 0.069, 0.67]}, "third": {"300 K": [0.00049, 0.0048, 0.047, 0.33], "600 K": [0.00032, 0.0032, 0.032, 0.28], "900 K": [0.0003, 0.003, 0.03, 0.29]}}, "fermi_level_below_the_valence_band_top_eV": {"300 K": [-0.17, -0.11, -0.05, 0.02], "600 K": [-0.38, -0.26, -0.14, 0.0], "900 K": [-0.59, -0.41, -0.23, -0.03]}, "conductivity_mass_in_electron_masses": {"300 K": [1.6, 1.6, 1.6, 1.8], "600 K": [1.9, 1.9, 1.9, 2.0], "900 K": [2.0, 2.0, 2.1, 2.1]}, "seebeck_mass_in_electron_masses": {"300 K": [6.1, 6.0, 5.9, 4.4], "600 K": [4.3, 4.3, 4.3, 3.9], "900 K": [3.4, 3.4, 3.4, 3.0]}, "highest_power_factor_over_relaxation_time_1e10_W_per_m_K2_s": {"300 K": 29, "600 K": 43, "900 K": 50}, "doping_at_that_power_factor_per_cm3": {"300 K": 4e+20, "600 K": 1e+21, "900 K": 1e+21}, "seebeck_coefficient_at_that_power_factor_microvolt_per_K": {"300 K": 198, "600 K": 180, "900 K": 194}, "gap_of_these_bands_eV": 7.19}, "structure": {"cell": {"a": 19.58, "b": 8.103, "c": 8.14, "beta": 101.23}, "sites": [["Zn", "4e", 0, 0.0568, 0.25], ["H", "8f", 0.0394, 0.3169, 0.5225], ["H", "8f", 0.0844, 0.3799, 0.6942], ["H", "8f", 0.0903, 0.4694, 0.9871], ["H", "8f", 0.136, 0.2411, 0.3542], ["H", "8f", 0.1667, 0.0157, 0.1701], ["H", "8f", 0.1835, 0.3841, 0.2593], ["H", "8f", 0.2122, 0.1592, 0.0681], ["H", "8f", 0.2075, 0.2709, 0.6378], ["H", "8f", 0.2459, 0.0716, 0.438], ["C", "8f", 0.1693, 0.1459, 0.1359], ["C", "8f", 0.1806, 0.2534, 0.2929], ["C", "8f", 0.2464, 0.2052, 0.4165], ["P", "8f", 0.0904, 0.1909, 0.991], ["O", "8f", 0.0291, 0.1977, 0.0826], ["O", "8f", 0.0811, 0.0697, 0.8468], ["O", "8f", 0.0806, 0.3811, 0.5727], ["O", "8f", 0.0984, 0.3668, 0.9151]], "relaxed_in": "r²SCAN+rVV10", "starting_structure": "a measured one from the Crystallography Open Database"}, "ground_state": {"method": "r²SCAN+rVV10", "program": "dft", "energy_above_hull_meV_per_atom": 42, "magnetic_order": "none"}, "notes_on_the_results": {"notes": ["The bands are r²SCAN's, corrected by a fit to HSE06's own levels at 46 k-points. Near the edges the fit misses a point that is left out of it by about 19 meV, on average.", "The bands have a gap of 7.19 eV, against a gap of 6.06 eV in r²SCAN with spin–orbit coupling.", "Within 0.3 eV of their top, the valence bands have maxima at the zone-boundary point k = (1, 0, 0) (one valley). Here k is in the reciprocal axes of the conventional cell. Near the valence band's top the fit misses one of HSE06's own levels by 81 meV, so a valley there may be only the fit's, and the holes' masses and coefficients may be well off. Valleys with a barrier of under 15 meV between them count as one.", "The values without an axis are for grains of all orientations side by side. In so low a symmetry the axes are the conductivity's principal ones, which are found anew at each doping and temperature. It can conduct under 5% as well along the second and along the third as it does at best, so the coefficient there is of little use.", "The highest power factor is sought among the dopings of 10¹⁷ to 10²¹ per cm³ that give the coefficient the carriers' own sign, and leave the Fermi level within 0.5 eV of the gap. At 900 K it is still rising at one of those limits.", "The remaining notes are on the crystal's structure and ground state.", "Its volume ends 6% smaller than in the measured structure from which it began."]}, "run_times": {"this_property": ["r²SCAN single point, 2 runs (70 atoms): 7 s (15 k-points) and 19 s (75 k-points) on 16 vCPUs (AMD EPYC).", "r²SCAN single point with band energies, 3 runs (70 atoms, 15 k-points): from 11 s (bands at 17 k-points) to 26 s (bands at 51 k-points) on 16 vCPUs (AMD EPYC), summing to 49 s.", "r²SCAN+SOC single point with band energies, 15 runs (70 atoms, 15 k-points): from 21 s (bands at 4 k-points) to 2.8 min (bands at 46 k-points) on 16 vCPUs, summing to 25 min.", "Gaussian-process model of a hybrid's correction to the bands, 4 runs: 2 to 6 s each on 4 vCPUs (Intel Xeon), summing to 17 s.", "HSE06+SOC single point with band energies, 6 runs (70 atoms, 6 k-points, light settings): from 2.8 min (bands at 6 k-points) to 4.1 min (bands at 9 k-points) on 32 vCPUs (Intel Xeon), summing to 20 min.", "BoltzTraP2, band interpolation and Boltzmann transport (70 atoms, 23 bands, 581 irreducible k-points): 18 s on 4 vCPUs (Intel Xeon).", "BoltzTraP2, band interpolation and search for valleys (70 atoms, 23 bands, 581 irreducible k-points): 10 s on 4 vCPUs (Intel Xeon).", "Together these used 18 vCPU-hours."]}}